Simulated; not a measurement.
{"step": "RuCl2* + H* → RuCl* + HCl*", "face": "Ru(0001)", "about": "Part of a network of reactions for the thermal atomic layer deposition of Ru on itself. The slab was cut from the crystal at rev-vdW-DF2's lattice (a = 2.711, c = 4.276 Å), and is 6.4 Å thick, with its lowest 50% of atoms held. In rev-vdW-DF2's tests of this slab with Cl, CO and an adatom, a finer k-mesh than the energies' moved an energy of adsorption by up to 0.01 eV (0.5%), a wider cell (where the site was the same) by 0.01 eV (0.6%), and more held layers by 0.07 eV (3.3%), where the percentages are of those energies' mean size.", "method": "Plane-wave PAW DFT in our DFT code. rev-vdW-DF2 made the structures and vibrations, from starts that learned potentials proposed, and r²SCAN+rVV10, optB88-vdW and RPBE are single points on those structures. optB88-vdW is close kin to rev-vdW-DF2, so their agreement shows little, and RPBE has no dispersion, so it binds large fragments too weakly. A star marks what is adsorbed. Each fragment is alone in its cell on a clean face, where a film that grows is crowded and rough. Energies are electronic, with no zero-point energy unless they say so. The slab is Ru64, with its lowest 32 atoms held, in a cell of 1.02 nm² by 22.5 Å, with a dipole correction. Its k-mesh is 2×2 shifted for structures and 3×3 shifted for energies, which are extrapolated from a Gaussian smearing of 0.2 eV. Each energy had a search for lower electronic states. rev-vdW-DF2's also tested for a magnet, and the other methods have spin only where it found one. Wavenumbers are with the slab held still, so by the reduced mass the stretch of a bond to one of its atoms is too low, by up to about half where that atom is much the lighter. Reactants and products are each at their lowest found, and apart, from runs that aren't among those timed here. Atoms count as bonded within 1.22 times the sum of their covalent radii plus 0.1 Å, and hollows of different stacking aren't told apart.", "search": "The learned potential PET-MAD began 36 scans and 80 guesses with the bonds half made, and refined the lowest, which it also tried at 24 other places. Another learned potential climbed from 32 copies of the lowest tops. DFT tried 3 of the lowest paths, and a lower one may exist. Moves between sites and conformers are taken to be faster than the step. One calculator jumped between all these structures, which is the likely cause of any warning on its trajectory's energy.", "known_errors": ["Against 15 barriers of small molecules on Ru, Rh, Ir and NiAl, derived from measurements (three are those of functionals that match molecular beams, one of them RPBE), the mean absolute error was 0.41 eV (46% of the mean size) in rev-vdW-DF2, 0.50 (55%) in r²SCAN+rVV10, 0.35 (39%) in optB88-vdW and 0.16 (18%) in RPBE. On average rev-vdW-DF2 put the 7 from the gas 0.56 eV (77%) too low, the 5 splittings on the surface 0.29 eV (31%) too low and the 3 recombinations 0.28 eV (22%) too high. In rev-vdW-DF2, 29 differences between them of over 0.2 eV (0.87 on average) were 58% off, and 86% had the right sign. So rev-vdW-DF2 missed our pass mark (0.2 eV and 25%, with differences under 50% off and 85% right in sign). RPBE met it. Trends between faces are barely tested. No measured case had a halogen, a precursor or a large ligand, or was on Mo or a silicide.", "In all 26 whole reactions that were checked against tabulated enthalpies (of metal halides, carbonyls and RuO₄), all four methods put the way from the gaseous precursor to the film too far uphill, by a mean 1.6 to 1.9 eV a molecule (47% to 57% of the mean size). Their spread doesn't show this error, and how it's shared among the steps is unknown.", "A random 162 steps were searched again on PET-MAD alone, about three times as hard and from another seed. In rev-vdW-DF2 its top was over 0.1 eV lower (about 14% of a typical barrier) in 24, and that much higher in 11. Only 10 of the lower ones were converged saddles that lead to the products, and those were at most 0.5 eV lower.", "As a test of the program alone, VASP made r²SCAN+rVV10 single points on the same structures for 1099 steps of smaller fragments without spin. Its barriers differed from our DFT code's by a mean 0.004 eV (0.6% of their mean size), and by at most 0.03."], "outcome": "On the lowest proposed path DFT couldn't converge this step's saddle, so the barrier is only an estimate, which may be too high or too low. The top is no stationary point: DFT relaxed it with its reacting coordinates held where PET-MAD's path was highest, and with springs on any other bond within the adsorbate that was about to part. ", "reaction_energy_eV": {"rev-vdW-DF2": 1.69, "r²SCAN+rVV10": 1.89, "optB88-vdW": 1.63, "RPBE": 1.3, "range": "0.59 eV, 36% of their mean size (0.26 eV without RPBE)", "signs": "agree"}, "in_rev-vdW-DF2": {"apart": {"RuCl2*": "Ru to 4 Ru; Cl to 1 Ru (×2)", "H*": "H to 3 Ru", "RuCl*": "Ru to 3 Ru", "HCl*": "Cl to 1 Ru"}, "at_the_top": {"bonds_to_the_slab_Å": {"Ru1–Ru(s)": [2.37, 2.4, 2.4]}, "own_bonds_Å": {"Ru1–Cl3": 2.22, "Cl2–H4": 1.33}, "bader_charge_e": -0.25, "bader_charges_e": {"Ru1": 0.26, "Cl2": -0.32, "Cl3": -0.42, "H4": 0.23}, "work_function_eV": {"clean": 5.3, "with_it": 5.85}, "d_band_centre_of_the_bonded_atoms_when_clean_eV": -1.46, "largest_move_of_a_slab_atom_Å": 0.16, "wavenumbers_cm-1": "114i 19i 12i 37 41 69 126 136 180 266 398 2220"}}, "run_times": ["a search for a fragment's poses with the learned potential PET-MAD (67 atoms): 136 s on 16 vCPUs (AMD EPYC).", "a search for a step's saddles with the learned potential PET-MAD (68 atoms): 2,003 s on 16 vCPUs (AMD EPYC).", "rev-vdW-DF2 search for a saddle and its ends in our DFT code, with the learned potential PET-MAD choosing the steps, 2 runs (68 atoms): 471 to 1,315 s each on 16 vCPUs (AMD EPYC).", "rev-vdW-DF2 relaxation of a slab in our DFT code (64 atoms): 29 s on 16 vCPUs (AMD EPYC).", "rev-vdW-DF2 single point on a slab in our DFT code, with a search for lower electronic states, 3 runs (64 to 68 atoms): 16 to 310 s each on 16 vCPUs (AMD EPYC).", "r²SCAN+rVV10 single point on a slab in our DFT code, with a search for lower electronic states, 2 runs (64 to 68 atoms): 130 to 276 s each on 16 vCPUs (AMD EPYC, Intel Xeon).", "optB88-vdW single point on a slab in our DFT code, with a search for lower electronic states, 2 runs (64 to 68 atoms): 32 to 42 s each on 16 vCPUs (AMD EPYC).", "RPBE single point on a slab in our DFT code, with a search for lower electronic states, 2 runs (64 to 68 atoms): 24 to 30 s each on 16 vCPUs (AMD EPYC).", "searches for saddles and their ends with a learned potential, and not DFT (68 atoms): 34 s on one shared H100.", "rev-vdW-DF2 force constants of an adsorbate by finite differences in our DFT code (68 atoms): 227 s on 16 vCPUs (AMD EPYC)."]}